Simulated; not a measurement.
{"formula": "Ba2PtCu", "space_group": "P2_1/m", "property": "plasma frequency and Fermi velocity", "method": {"name": "r²SCAN", "program": "The DFT code and BoltzTraP2 26.3.1", "known_error": "In our tests on 28 metals, its plasma frequencies missed the measured ones by 13% in the median and were mostly too high, most of all in the magnets Fe and FeSn, at 1.7 and 2.6 times the measured."}, "notes": ["BoltzTraP2 interpolated the bands from 1746 irreducible k-points. The sums over the Fermi surface are at 300 K, without spin–orbit coupling. The plasma frequency is Drude's, unscreened. All electrons are taken to have one mean free path λ, which isn't calculated. Correlations that make electrons heavier are left out."], "caution": "The crystal's structure or ground state is in some doubt; see the notes after the results.", "structure": {"cell": {"a": 6.426, "b": 4.538, "c": 9.043, "beta": 110.83}, "sites": [["Ba", "2e", 0.1989, 0.25, 0.4267], ["Ba", "2e", 0.7155, 0.25, 0.9341], ["Pt", "2e", 0.1653, 0.25, 0.7787], ["Cu", "2e", 0.6659, 0.25, 0.2765]], "relaxed_in": "r²SCAN", "starting_structure": "a guess, made by putting other elements into a known structure and scaling its cell"}, "values": {"plasma_frequency_eV": 3.22, "rms_fermi_velocity_1e5_m_per_s": 4.57, "resistivity_times_mean_free_path_1e-16_ohm_m2": 23.0, "lowest_plasma_frequency_eV": 2.71, "highest_plasma_frequency_eV": 3.66, "resistivity_times_mean_free_path_along_best_axis_1e-16_ohm_m2": 19.3, "resistivity_times_mean_free_path_along_worst_axis_1e-16_ohm_m2": 30.1}, "ground_state": {"method": "r²SCAN", "program": "dft", "energy_above_hull_meV_per_atom": 68, "magnetic_order": "none"}, "notes_on_the_results": {"notes": ["The plasma frequency is 3.66 eV along b, 3.23 at 2° from [101] and 2.71 at 18° from [10−1], with a root mean square of 3.22. On their own k-mesh, these sums have 0.59 states per eV and atom at the Fermi level.", "The resistivity times λ is 19.3 × 10⁻¹⁶ Ω m² along b, 22.0 along [101] and 30.1 at 20° from [10−1], with a harmonic mean of 23.0.", "The remaining notes are on the crystal's structure and ground state.", "Another structure of this formula, one from Alexandria in space group R3m, lies 19 meV per atom below the crystal."]}, "run_times": {"this_property": ["r²SCAN single point with band energies, 8 runs (8 atoms, 200 k-points): from 6 s (bands at 92 k-points) to 36 s (bands at 638 k-points) on 16 vCPUs, summing to 2.2 min.", "BoltzTraP2, band interpolation and Boltzmann transport, 4 runs (8 atoms, 4 bands): from 2 s (92 irreducible k-points) to 13 s (1,746 irreducible k-points) on 4 vCPUs (Intel Xeon), summing to 22 s.", "Together these used 37 vCPU-minutes."]}}